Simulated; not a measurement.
{"material": "amorphous SiO₂/largely crystalline HfO₂ with an oxide layer of 50% Ga and 50% Lu", "family": "dipole layers between amorphous silica and largely crystalline hafnia", "design": {"dopant": "Ga", "codopant": "Lu", "share": 50}, "added_cations_1e14_per_cm2": {"Ga": 3.63, "Lu": 3.63}, "method": "Learned potentials made this structure. NEP89 quenched the two films, and PET-MAD relaxed them, and then, with every mass set to 25 u, melted the middle of the stack at 5000 K, held it at 3200 K for 4.5 ps, cooled it to 1400 K in 9 ps and then to 100 K, and relaxed it. r²SCAN at 500 eV (PAW, Γ point, dipole correction) then relaxed it for up to 12 steps, towards 0.12 eV/Å. Atoms tagged 0 stayed where the potentials put them, and those tagged 2 moved as one body. The undoped stacks' and crystalline oxides' values were calculated beforehand in the DFT code, with the same PAW files. A threshold shift is the vacuum step of a blank, which is the same stack with a layer of HfO₂, less this stack's.", "check_against_measurements": "This method missed its check: for six elements, differences between mean shifts were 0.32 V off, where 0.25 was allowed and predicting no change gives 0.44. That supports a large change's direction, and not its size. The other quantities are unchecked. No measured shift was compared for Ga. No measured shift was compared for Lu.", "limits": "There is no silicon channel, gate metal or fixed charge, and the layer was put at the interface by hand. The potentials have no explicit long-range electrostatics. PET-MAD's energies favour large dipoles more than r²SCAN's do, so it probably exaggerates differences between layers. The slab's free faces can set its gap. The melt's height is fixed by an assumed volume for each oxide, which the added thickness mostly repeats.", "note": "This is one small glass. Its step scatters from glass to glass by 0.6 to 1.2 V, depending on the layer, so only the mean of many is a prediction. A state's shares are as the DFT code divides it among the atoms, and another division would give other shares.", "zero_of_the_shifts": "The blank only adds HfO₂ to HfO₂, which should shift nothing, yet its vacuum step lies 0.26 ± 0.05 V from that of the stack with no layer, for an unknown cause. So the zero of these shifts is unsure by about that much, and those from the blank were mostly more negative than the measured ones.", "threshold_shift_of_all_cells_V": {"mean": 0.022, "standard_error": 0.071, "cells": 127, "mean_from_the_stack_with_no_layer": 0.288}, "r2SCAN": {"vacuum_step_hafnia_less_silica_eV": -1.061, "slab_gap_eV": 3.969, "highest_filled_state_shares": {"Si": 0.01, "O": 0.94, "Hf": 0.0, "Ga": 0.03, "Lu": 0.02}, "lowest_empty_state_shares": {"Si": 0.03, "O": 0.54, "Hf": 0.25, "Ga": 0.1, "Lu": 0.08}, "threshold_shift_V": -0.335, "largest_force_left_eV_per_angstrom": 0.119, "dopants": {"Ga": {"effective_coordination_number": 4.14, "oxygen_bond_angstrom": 1.89, "share_of_its_oxygens_on_Si": 0.12, "share_of_its_oxygens_on_Hf": 0.71}, "Lu": {"effective_coordination_number": 4.47, "oxygen_bond_angstrom": 2.154, "share_of_its_oxygens_on_Si": 0.38, "share_of_its_oxygens_on_Hf": 0.44}}, "Si_O_Si_bridges": 45, "oxygens_on_one_Si": 6, "O_O_bonds": 0}, "structure_from_the_learned_potentials": {"cell_angstrom": [10.5, 10.5, 29.0], "elements": "Si O O Si O O O O O O O O O O Si O O O O Si O Si O Si O O O Si O O Si O Si Si O O O O O Si O O Si Si Si Si Si O O O O O O Si Si O O O Si Si Si Si O O O O O O Si Si O O O O Hf O O Hf Hf O O Hf O O O O O Hf Hf O O Hf Hf O O Hf O O O O O Hf O O O Hf Hf Hf O O Hf O O O Hf O O O O O O O O Hf O Hf Hf Hf Hf O O O O O O O O Hf Hf Hf Hf O O O Ga Lu Ga O O O Lu O O O O O O Lu O O Ga Ga Lu O", "tags": "10011111001101001000000010101101100110010001010000011001001111001111100122122122222111111222112121112121222112121222112211221121211122121222111111111111111111111111", "positions_angstrom": [[4.846, 5.057, 9.895], [6.033, 1.217, 6.425], [3.886, 8.082, 8.741], [1.572, 4.915, 10.8], [1.46, 0.796, 12.075], [2.53, 8.267, 12.752], [10.33, 0.398, 9.893], [5.945, 3.907, 10.371], [4.447, 2.524, 8.152], [1.002, 2.716, 5.388], [1.175, 3.718, 11.785], [7.325, 1.798, 10.886], [8.086, 0.843, 8.111], [1.711, 8.028, 9.976], [3.244, 1.565, 8.682], [6.092, 9.52, 7.957], [0.391, 5.053, 9.663], [9.304, 9.105, 8.16], [6.905, 5.936, 6.154], [1.547, 9.244, 5.992], [5.449, 5.414, 8.404], [9.769, 4.477, 8.621], [0.288, 3.91, 7.521], [2.596, 6.413, 6.115], [6.704, 10.345, 12.533], [10.462, 9.365, 5.713], [8.058, 9.88, 10.35], [6.982, 0.121, 7.128], [3.625, 1.3, 17.971], [3.199, 4.836, 10.148], [2.14, 1.703, 6.003], [8.016, 3.952, 12.055], [5.591, 6.581, 12.379], [4.805, 9.402, 8.928], [7.857, 9.764, 6.059], [8.654, 3.598, 9.497], [1.37, 6.258, 11.723], [8.753, 5.523, 7.931], [1.642, 5.239, 5.517], [2.97, 1.411, 11.861], [5.622, 3.816, 6.253], [9.032, 7.354, 6.096], [8.516, 5.862, 6.367], [7.85, 0.442, 11.558], [4.952, 2.414, 6.601], [0.143, 0.039, 11.494], [9.152, 8.893, 6.525], [4.192, 6.049, 6.096], [2.104, 0.169, 5.451], [2.278, 7.878, 5.41], [9.487, 4.816, 5.506], [3.032, 1.723, 10.267], [6.821, 3.201, 16.863], [5.515, 5.344, 6.768], [2.284, 7.912, 8.492], [5.288, 9.537, 10.442], [2.138, 6.531, 7.67], [2.01, 1.713, 7.639], [8.989, 10.361, 9.104], [1.497, 7.875, 11.601], [7.986, 5.028, 13.297], [7.479, 3.387, 10.624], [3.814, 0.082, 8.519], [1.738, 9.137, 7.596], [7.142, 6.328, 12.766], [9.307, 0.642, 12.296], [5.248, 6.331, 10.836], [3.483, 2.626, 12.71], [5.309, 9.681, 12.016], [0.465, 4.179, 5.931], [3.65, 2.209, 5.654], [4.077, 0.179, 12.466], [7.186, 10.151, 23.545], [1.938, 3.14, 23.562], [7.303, 8.332, 19.485], [1.938, 10.144, 23.55], [4.382, 6.636, 23.612], [2.108, 8.418, 19.404], [5.81, 3.14, 22.071], [9.626, 3.143, 23.608], [7.186, 3.147, 23.539], [0.565, 10.145, 22.079], [9.627, 6.647, 23.602], [0.77, 6.678, 19.943], [3.438, 8.651, 17.896], [8.504, 10.001, 19.775], [3.33, 3.4, 19.298], [7.453, 2.12, 15.349], [7.238, 4.945, 19.44], [1.938, 6.647, 23.561], [4.382, 3.134, 23.606], [0.568, 3.146, 22.088], [1.939, 4.858, 19.492], [9.493, 5.248, 13.741], [9.951, 4.894, 21.793], [4.669, 10.162, 18.534], [1.974, 8.392, 21.599], [8.535, 8.286, 17.702], [8.559, 3.269, 19.248], [6.018, 10.009, 20.032], [7.222, 8.394, 21.594], [9.874, 6.691, 18.309], [9.949, 8.396, 21.787], [8.572, 6.602, 19.765], [1.977, 4.897, 21.606], [8.48, 8.395, 23.176], [3.23, 1.387, 23.184], [7.636, 1.396, 19.469], [4.009, 3.383, 16.377], [7.224, 4.902, 21.59], [2.132, 1.53, 19.434], [4.381, 10.137, 23.609], [1.206, 2.152, 17.566], [9.627, 10.145, 23.602], [8.477, 1.395, 23.173], [7.221, 1.395, 21.587], [2.812, 0.852, 15.188], [7.67, 0.239, 15.589], [9.95, 1.398, 21.789], [4.694, 1.388, 21.787], [5.932, 8.582, 17.893], [5.661, 5.037, 18.02], [4.7, 4.891, 21.796], [3.23, 8.386, 23.184], [6.119, 3.154, 19.907], [4.579, 6.849, 17.598], [8.478, 4.894, 23.176], [9.882, 3.126, 17.623], [5.812, 10.14, 22.076], [3.162, 6.444, 19.076], [9.233, 1.162, 18.048], [0.827, 3.091, 19.986], [1.974, 1.399, 21.599], [4.698, 8.388, 21.794], [5.3, 8.188, 12.679], [7.187, 6.646, 23.555], [0.521, 8.453, 18.077], [0.568, 6.645, 22.084], [5.816, 6.641, 22.081], [3.233, 4.888, 23.189], [4.999, 2.944, 18.056], [1.92, 3.632, 14.873], [6.152, 1.154, 18.122], [8.454, 5.261, 17.524], [2.426, 2.328, 16.166], [6.996, 8.806, 16.059], [6.998, 5.081, 16.337], [7.13, 4.335, 14.533], [3.502, 6.552, 16.055], [4.571, 5.859, 13.412], [4.053, 3.861, 14.263], [6.284, 6.741, 16.024], [0.233, 8.944, 11.758], [0.515, 4.936, 17.985], [9.419, 2.873, 15.642], [0.801, 10.326, 19.773], [5.016, 9.389, 15.111], [3.75, 7.748, 14.376], [6.054, 6.698, 19.939], [5.591, 2.017, 14.478], [4.472, 0.576, 14.609], [9.891, 9.953, 18.532], [0.268, 3.601, 13.678], [3.24, 10.178, 19.914]]}, "structure_after_r2SCAN": {"cell_angstrom": [10.5, 10.5, 29.0], "elements": "Si O O Si O O O O O O O O O O Si O O O O Si O Si O Si O O O Si O O Si O Si Si O O O O O Si O O Si Si Si Si Si O O O O O O Si Si O O O Si Si Si Si O O O O O O Si Si O O O O Hf O O Hf Hf O O Hf O O O O O Hf Hf O O Hf Hf O O Hf O O O O O Hf O O O Hf Hf Hf O O Hf O O O Hf O O O O O O O O Hf O Hf Hf Hf Hf O O O O O O O O Hf Hf Hf Hf O O O Ga Lu Ga O O O Lu O O O O O O Lu O O Ga Ga Lu O", "tags": "10011111001101001000000010101101100110010001010000011001001111001111100122122122222111111222112121112121222112121222112211221121211122121222111111111111111111111111", "positions_angstrom": [[4.814, 5.122, 9.886], [6.033, 1.217, 6.425], [3.886, 8.082, 8.741], [1.55, 4.938, 10.745], [1.409, 0.788, 12.039], [2.523, 8.339, 12.688], [10.305, 0.387, 9.89], [5.971, 4.062, 10.455], [4.447, 2.524, 8.152], [1.002, 2.716, 5.388], [1.068, 3.742, 11.683], [7.32, 1.903, 10.93], [8.086, 0.843, 8.111], [1.682, 8.039, 9.96], [3.244, 1.565, 8.682], [6.092, 9.52, 7.957], [0.382, 5.141, 9.612], [9.304, 9.105, 8.16], [6.905, 5.936, 6.154], [1.547, 9.244, 5.992], [5.449, 5.414, 8.404], [9.769, 4.477, 8.621], [0.288, 3.91, 7.521], [2.596, 6.413, 6.115], [6.644, 10.481, 12.526], [10.462, 9.365, 5.713], [8.0, 9.942, 10.345], [6.982, 0.121, 7.128], [3.338, 1.838, 17.773], [3.178, 4.83, 10.119], [2.14, 1.703, 6.003], [8.087, 4.07, 12.083], [5.486, 6.764, 12.251], [4.805, 9.402, 8.928], [7.857, 9.764, 6.059], [8.667, 3.624, 9.523], [1.382, 6.264, 11.711], [8.753, 5.523, 7.931], [1.642, 5.239, 5.517], [2.853, 1.493, 11.808], [5.622, 3.816, 6.253], [9.032, 7.354, 6.096], [8.516, 5.862, 6.367], [7.82, 0.513, 11.552], [4.952, 2.414, 6.601], [0.094, 0.026, 11.49], [9.152, 8.893, 6.525], [4.192, 6.049, 6.096], [2.104, 0.169, 5.451], [2.278, 7.878, 5.41], [9.487, 4.816, 5.506], [2.942, 1.776, 10.224], [6.627, 3.707, 16.741], [5.515, 5.344, 6.768], [2.284, 7.912, 8.492], [5.274, 9.619, 10.433], [2.138, 6.531, 7.67], [2.01, 1.713, 7.639], [8.968, 10.358, 9.105], [1.473, 7.89, 11.582], [7.913, 5.318, 13.165], [7.498, 3.486, 10.665], [3.814, 0.082, 8.519], [1.738, 9.137, 7.596], [7.061, 6.498, 12.453], [9.273, 0.634, 12.289], [5.079, 6.49, 10.732], [3.366, 2.726, 12.618], [5.253, 9.832, 11.998], [0.465, 4.179, 5.931], [3.65, 2.209, 5.654], [4.01, 0.324, 12.402], [6.853, 10.704, 23.289], [1.605, 3.693, 23.307], [7.016, 8.887, 19.251], [1.606, 10.698, 23.295], [4.049, 7.19, 23.356], [1.802, 8.969, 19.173], [5.478, 3.693, 21.815], [9.293, 3.697, 23.353], [6.853, 3.701, 23.283], [0.233, 10.699, 21.823], [9.294, 7.2, 23.347], [0.448, 7.22, 19.688], [3.157, 9.148, 17.698], [8.201, 10.562, 19.532], [3.037, 3.952, 19.06], [7.276, 2.553, 15.268], [6.985, 5.472, 19.199], [1.605, 7.2, 23.305], [4.049, 3.688, 23.351], [0.235, 3.7, 21.832], [1.653, 5.402, 19.252], [9.379, 5.698, 13.621], [9.618, 5.448, 21.537], [4.371, 10.676, 18.28], [1.642, 8.946, 21.343], [8.275, 8.832, 17.487], [8.301, 3.829, 19.068], [5.694, 10.539, 19.78], [6.89, 8.948, 21.338], [9.596, 7.234, 18.064], [9.616, 8.949, 21.531], [8.267, 7.152, 19.519], [1.644, 5.451, 21.35], [8.148, 8.948, 22.92], [2.897, 1.941, 22.928], [7.342, 1.959, 19.23], [3.811, 3.822, 16.154], [6.891, 5.456, 21.334], [1.834, 2.061, 19.204], [4.048, 10.691, 23.353], [0.942, 2.648, 17.343], [9.294, 10.698, 23.346], [8.144, 1.948, 22.917], [6.888, 1.949, 21.331], [2.661, 1.226, 15.088], [7.543, 0.674, 15.421], [9.617, 1.952, 21.533], [4.362, 1.942, 21.532], [5.673, 9.094, 17.654], [5.403, 5.539, 17.803], [4.367, 5.444, 21.54], [2.897, 8.94, 22.929], [5.848, 3.678, 19.673], [4.337, 7.354, 17.577], [8.145, 5.448, 22.92], [9.651, 3.675, 17.456], [5.479, 10.694, 21.821], [2.885, 7.01, 18.991], [8.937, 1.726, 17.83], [0.507, 3.642, 19.708], [1.641, 1.953, 21.343], [4.365, 8.942, 21.538], [5.264, 8.346, 12.648], [6.855, 7.2, 23.299], [0.24, 9.008, 17.836], [0.236, 7.199, 21.828], [5.484, 7.194, 21.826], [2.9, 5.442, 22.933], [4.734, 3.459, 17.857], [1.765, 3.987, 14.657], [5.869, 1.661, 17.867], [8.18, 5.81, 17.295], [2.229, 2.733, 15.997], [6.802, 9.26, 15.828], [6.72, 5.562, 16.111], [6.986, 4.716, 14.381], [3.265, 6.913, 16.065], [4.503, 6.045, 13.308], [3.913, 4.098, 14.053], [6.008, 7.212, 15.713], [0.183, 8.927, 11.754], [0.26, 5.487, 17.728], [9.233, 3.34, 15.464], [0.479, 10.881, 19.533], [4.846, 9.778, 14.95], [3.757, 7.944, 14.354], [5.724, 7.255, 19.652], [5.448, 2.374, 14.357], [4.294, 0.945, 14.434], [9.585, 10.498, 18.273], [0.067, 3.963, 13.55], [2.933, 10.713, 19.668]]}, "run_times": ["melt and quench of 2 cells with the learned potential PET-MAD, 64 runs (164 atoms): 2,019 to 6,539 s each on 4 vCPUs (AMD EPYC, Intel Xeon).", "r²SCAN relaxation, 128 runs (164 atoms): 152 to 1,283 s each on 16 vCPUs (AMD EPYC, Intel Xeon).", "HSE06 single point, 3 runs (164 atoms): 629 to 732 s each on 16 vCPUs (AMD EPYC)."]}